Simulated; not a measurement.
{"formula": "CuScO2", "space_group": "R-3m", "property": "infrared spectrum", "method": {"name": "r²SCAN, from the harmonic vibrations at Γ and the Born charges", "program": "dft", "known_error": "In our tests of r²SCAN on 200 measured infrared and Raman lines of 41 crystals, half of the frequencies were within 1.6% and nine in ten within 7%, soft ones worst, but no intensity was compared with a measurement."}, "notes": ["By symmetry, the optical modes are A1g + Eg, seen in Raman spectra alone; and 2A2u + 2Eu, seen in infrared spectra alone.", "The lines are at their harmonic, transverse frequencies. Stability away from Γ wasn't calculated. Intensities are areas, averaged over directions and for a mole of the formula as it's written. A relative one has the largest as 100, and is null where symmetry forbids the line. Brackets give the direction of the field that is absorbed. Only the main shares of the kinetic energy are given. A line with no motion named may still stretch bonds.", "The remaining notes are on the crystal's structure and ground state.", "r²SCAN binds monovalent Cu in oxides too weakly against divalent Cu and the metal, by about 0.1 eV for each Cu atom in our test against measurement. So it makes Cu₂O unstable against CuO and Cu, though the real one is stable.", "r²SCAN puts Cu's and Ag's filled d levels too high, so such a compound's gap is typically 0.8 to 1.5 eV too narrow, and can close."], "values": {"infrared_active_lines": 4, "strongest_line_cm-1": 354, "its_intensity_km_per_mol": 2098, "total_intensity_km_per_mol": 3023, "highest_polar_longitudinal_frequency_cm-1": 747, "lines": [{"frequency_cm-1": 138, "symmetry": "Eu (⊥ c)", "relative_intensity": 1, "raman_active": false, "kinetic_energy": "Cu 53%, Sc 37%"}, {"frequency_cm-1": 344, "symmetry": "A2u (∥ c)", "relative_intensity": 7, "raman_active": false, "kinetic_energy": "Sc 64%, Cu 35%"}, {"frequency_cm-1": 354, "symmetry": "Eu (⊥ c)", "relative_intensity": 100, "raman_active": false, "kinetic_energy": "O 68%, Sc 31%", "motion": "bends CuO₂ groups"}, {"frequency_cm-1": 391, "symmetry": "Eg", "relative_intensity": null, "raman_active": true, "kinetic_energy": "O 100%", "motion": "turns CuO₂ groups"}, {"frequency_cm-1": 628, "symmetry": "A2u (∥ c)", "relative_intensity": 36, "raman_active": false, "kinetic_energy": "O 76%, Cu 20%", "motion": "stretches Cu–O antisymmetrically"}, {"frequency_cm-1": 700, "symmetry": "A1g", "relative_intensity": null, "raman_active": true, "kinetic_energy": "O 100%", "motion": "stretches Cu–O symmetrically"}]}, "structure": {"cell": {"a": 3.216, "c": 17.031}, "sites": [["Cu", "3a", 0, 0, 0], ["Sc", "3b", 0, 0, 0.5], ["O", "6c", 0, 0, 0.107]], "relaxed_in": "r²SCAN", "starting_structure": "a measured one from the Crystallography Open Database"}, "ground_state": {"method": "r²SCAN", "program": "dft", "energy_above_hull_meV_per_atom": 12, "magnetic_order": "none"}, "notes_on_the_results": {"notes": ["The Born charges, as means over directions and each element's atoms, are 0.65 for Cu, 3.97 for Sc and −2.31 for O."]}, "run_times": {"this_property": ["r²SCAN DFPT Γ-point phonons, permittivity and Born charges with their ground state (4 atoms, 338 k-points, 2,704-point k-mesh for the field's response in a reduced basis): 5.1 min on 16 vCPUs (Intel Xeon)."]}}